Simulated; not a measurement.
{"formula": "C16H14K2N6O5", "space_group": "C2", "property": "Seebeck coefficient against doping and temperature", "of": {"carriers": "holes"}, "method": {"name": "Boltzmann equation at a constant relaxation time, on HSE06's bands with spin–orbit coupling, as our own script fitted them to its levels and r²SCAN's", "program": "The DFT code and BoltzTraP2 26.3.1", "known_error": "In our only tests with gaps over 1 eV in r²SCAN, on three oxides and TiCoSb, whose gaps reach 2.2 eV, it fell short of all 14 measured coefficients, typically by a third. Our checks add no k-points between the lines that a note describes, so a value can occasionally be off by several times what they show, above all where many bands cross near an edge, as in a supercell."}, "notes": ["Each mass is that of one parabolic band with as many holes and the same conductivity or Seebeck coefficient.", "While one sign of carrier conducts, the coefficient depends on how the relaxation time changes with energy, and not on its length. The second set of values has scattering in proportion to the density of states, which in doped crystals missed measurements by more, nearly always falling short, and sometimes had the wrong sign.", "Doping only moves the Fermi level in the static crystal's bands, which is crude at 10²¹ per cm³. Phonon drag and polarons are left out, and whether the crystal can be so doped or so heated isn't calculated.", "The remaining notes are on the crystal's structure and ground state.", "The gap in r²SCAN+rVV10 is typically 20 to 30% too narrow, by our tests."], "caution": "Some of these results are doubtful; see the notes after them.", "values": {"net_doping_per_cm3": [1e+18, 1e+19, 1e+20, 1e+21], "seebeck_coefficient_microvolt_per_K": {"300 K": [714, 515, 316, 119], "600 K": [765, 566, 368, 168], "900 K": [789, 590, 392, 190]}, "seebeck_coefficient_with_scattering_by_density_of_states_microvolt_per_K": {"300 K": [722, 524, 323, 105], "600 K": [759, 561, 362, 161], "900 K": [790, 592, 393, 194]}, "seebeck_coefficient_by_axis_microvolt_per_K": {"best conducting": {"300 K": [715, 517, 318, 119], "600 K": [764, 566, 367, 166], "900 K": [787, 588, 390, 188]}, "second": {"300 K": [686, 488, 289, 99], "600 K": [769, 571, 374, null], "900 K": [null, null, null, null]}, "third": {"300 K": [null, null, null, null], "600 K": [null, null, null, null], "900 K": [null, null, null, null]}}, "conductivity_over_relaxation_time_1e18_per_ohm_m_s": {"300 K": [0.0032, 0.032, 0.32, 3.0], "600 K": [0.0029, 0.029, 0.28, 2.7], "900 K": [0.0025, 0.025, 0.25, 2.4]}, "conductivity_over_relaxation_time_by_axis_1e18_per_ohm_m_s": {"best conducting": {"300 K": [0.0091, 0.091, 0.91, 8.6], "600 K": [0.0081, 0.081, 0.81, 7.7], "900 K": [0.0072, 0.072, 0.71, 6.8]}, "second": {"300 K": [0.0004, 0.004, 0.039, 0.31], "600 K": [0.00031, 0.0031, 0.031, null], "900 K": [null, null, null, null]}, "third": {"300 K": [null, null, null, null], "600 K": [null, null, null, null], "900 K": [null, null, null, null]}}, "fermi_level_below_the_valence_band_top_eV": {"300 K": [-0.17, -0.11, -0.05, 0.03], "600 K": [-0.37, -0.25, -0.13, 0.01], "900 K": [-0.59, -0.41, -0.23, -0.03]}, "conductivity_mass_in_electron_masses": {"300 K": [8.8, 8.8, 8.8, 9.4], "600 K": [9.8, 9.9, 9.9, 10], "900 K": [11, 11, 11, 12]}, "seebeck_mass_in_electron_masses": {"300 K": [5.5, 5.5, 5.4, 4.4], "600 K": [4.1, 4.1, 4.0, 3.6], "900 K": [3.3, 3.3, 3.2, 2.9]}, "highest_power_factor_over_relaxation_time_1e10_W_per_m_K2_s": {"300 K": 4.8, "600 K": 7.7, "900 K": 8.7}, "doping_at_that_power_factor_per_cm3": {"300 K": 5e+20, "600 K": 9e+20, "900 K": 1e+21}, "seebeck_coefficient_at_that_power_factor_microvolt_per_K": {"300 K": 179, "600 K": 181, "900 K": 190}, "gap_of_these_bands_eV": 4.1}, "structure": {"cell": {"a": 11.877, "b": 4.532, "c": 17.212, "beta": 106.69}, "sites": [["K", "4c", 0.1185, -0.0122, 0.9302], ["C", "4c", 0.0072, 0.7116, 0.3872], ["C", "4c", 0.0297, 0.8861, 0.3263], ["C", "4c", 0.0978, 0.5344, 0.4312], ["C", "4c", 0.1403, 0.8798, 0.312], ["C", "4c", 0.1925, 0.9543, 0.1283], ["C", "4c", 0.212, 0.1414, 0.2056], ["C", "4c", 0.2085, 0.5306, 0.4161], ["C", "4c", 0.2326, 0.7027, 0.3564], ["O", "2a", 0, 0.3696, 0], ["O", "4c", 0.1082, 0.7758, 0.1118], ["O", "4c", 0.2365, 0.5003, 0.9119], ["N", "4c", 0.021, 0.1909, 0.228], ["N", "4c", 0.0404, 0.0805, 0.7274], ["N", "4c", 0.1301, 0.0757, 0.2508], ["H", "4c", 0.0485, 0.5034, 0.0409], ["H", "4c", 0.0779, 0.7132, 0.6014], ["H", "4c", 0.0848, 0.3916, 0.4784], ["H", "4c", 0.2024, 0.374, 0.1886], ["H", "4c", 0.1835, 0.1964, 0.6567], ["H", "4c", 0.1987, 0.6042, 0.7557], ["H", "4c", 0.2239, 0.8877, 0.547]], "relaxed_in": "r²SCAN+rVV10", "starting_structure": "a measured one from the Crystallography Open Database"}, "ground_state": {"method": "r²SCAN+rVV10", "program": "dft", "energy_above_hull_meV_per_atom": 212, "magnetic_order": "none"}, "notes_on_the_results": {"notes": ["The holes are so heavy that they may hop rather than move in bands, which the calculation assumes.", "The bands are r²SCAN's, corrected by a fit to HSE06's own levels at 43 k-points. Near the edges the fit misses a point that is left out of it by about 12 meV, on average.", "The bands have a gap of 4.10 eV, against a gap of 3.29 eV in r²SCAN with spin–orbit coupling.", "The sums count the calculated bands' states within 1.2 eV of the band edges, with BoltzTraP2's limit on the Fermi function's argument (fd._FD_XMAX) set to 60. For the second set, our script finds the mean squared velocity at each energy in bins of 0.005 meV, on up to eight randomly shifted k-meshes.", "BoltzTraP2 interpolated the bands from 271 k-points that symmetry leaves distinct, and misses further points near the edges by about 1 meV. The crystal's lattice planes lie up to 16.5 Å apart, so each k-point near a band edge was put on a line of 16 across the zone, at right angles to those planes. As a check, the sums were repeated with lines of half as many, and with a Fourier series that is smoother from one line to the next, each time with other random shifts. That changes the given tables of Seebeck coefficients and conductivities by 5% or less, with a coefficient's size taken as at least 86 μV/K and at most 500. Any that it changes by over 5%, or doesn't give, is null, as is an axis's coefficient wherever its conductivity is. So is any mass or power factor that rests on one, or itself changes by over 10%, or whose best doping isn't settled. The values along an axis are null wherever it conducts under 2% as well as the best, since the fit's errors of a few meV can exceed the bands' own dispersion along it.", "The values without an axis are for grains of all orientations side by side. In so low a symmetry the axes are the conductivity's principal ones, which are found anew at each doping and temperature. It can conduct under 5% as well along the second and along the third as it does at best, so the coefficient there is of little use.", "The highest power factor is sought among the dopings of 10¹⁷ to 10²¹ per cm³ that give the coefficient the carriers' own sign, and leave the Fermi level within 0.5 eV of the gap. At 900 K it is still rising at one of those limits.", "The remaining notes are on the crystal's structure and ground state.", "Its volume ends 7% smaller than in the measured structure from which it began. The calculation leaves out thermal and zero-point expansion."]}, "run_times": {"this_property": ["r²SCAN single point (43 atoms, 25 k-points): 20 s on 4 vCPUs (AMD EPYC).", "r²SCAN single point (43 atoms, 120 k-points): 19 s on 16 vCPUs (AMD EPYC).", "r²SCAN single point with band energies, 2 runs (43 atoms, 25 k-points): 17 s (bands at 47 k-points) and 19 s (bands at 41 k-points) on 16 vCPUs (AMD EPYC).", "r²SCAN+SOC single point with band energies, 3 runs (43 atoms, 25 k-points): from 10 s (bands at 6 k-points) to 63 s (bands at 40 k-points) on 16 vCPUs, summing to 2.0 min.", "Gaussian-process model of a hybrid's correction to the bands, 4 runs: 1 to 2 s each on 4 vCPUs (AMD EPYC), summing to 6 s.", "HSE06+SOC single point with band energies, 4 runs (43 atoms, 12 k-points, light settings): from 4.3 min to 5.8 min (both of those: bands at 9 k-points) on 32 vCPUs (Intel Xeon), summing to 21 min.", "r²SCAN+SOC single point with band energies, 3 runs (43 atoms, 25 k-points): from 1.7 min (bands at 79 k-points) to 1.9 min (bands at 80 k-points) on 16 vCPUs (Intel Xeon), summing to 5.5 min.", "BoltzTraP2, band interpolation and Boltzmann transport, 3 runs (43 atoms, 24 bands): from 24 s (139 irreducible k-points) to 66 s (271 irreducible k-points) on 4 vCPUs (Intel Xeon), summing to 2.2 min.", "Together these used 13 vCPU-hours."]}}